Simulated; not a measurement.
{"formula": "SmPtGe", "space_group": "Pnma", "property": "electric field gradients and quadrupole couplings", "method": {"name": "r²SCAN", "program": "our DFT code", "known_error": "These runs use's own PAW data, which differ from the ground state's."}, "notes": ["The gradients are for atoms at rest. Vzz is the tensor's principal value of largest size. A coupling is the size of eQVzz/h, for the isotope's tabulated quadrupole moment Q (Stone, IAEA, INDC(NDS)-0833, 2021).", "Spin–orbit coupling is left out, which can move the gradients at and beside Pt. In our tests it moved some heavy elements' by next to nothing, and Bi's in Bi₂Se₃ by over half.", "We haven't compared a gradient at Pt with measurement, so the known error doesn't cover it.", "In our tests on five metals of lanthanides with 4f in the core, each relaxed in both codes, our DFT code's and VASP's gradients at atoms other than the lanthanide and Pt differed by up to a quarter, and small ones and their asymmetries by more.", "Any hyperfine field from the 4f moments of Sm is left out.", "The remaining notes are on the crystal's structure and ground state.", "Sm is calculated as trivalent, with its 4f electrons held in the core, so their moment and levels are left out. Its PAW file is pslibrary's, regenerated with an added f projector that was set by agreement with VASP.", "The ground state's values with spin–orbit coupling are our DFT code's without it, plus the changes that VASP finds in r²SCAN, since our DFT code can't add it with our PAW files that hold 4f electrons in the core."], "caution": "Some of these results are doubtful; see the notes after them.", "values": {"sites": {"Sm": {"Vzz_1e21_V_per_m2": null}, "Pt": {"Vzz_1e21_V_per_m2": 15.2, "asymmetry": 0.38, "Vzz_axis": "along a (towards a neighbouring Ge)"}, "Ge": {"Vzz_1e21_V_per_m2": 6.86, "asymmetry": 0.07, "isotope": "73Ge", "quadrupole_coupling_size_MHz": 32.5, "highest_NQR_line_MHz": 5.42}}}, "structure": {"cell": {"a": 7.199, "b": 4.402, "c": 7.633}, "sites": [["Sm", "4c", 0.0041, 0.25, 0.2046], ["Pt", "4c", 0.2962, 0.25, 0.9159], ["Ge", "4c", 0.189, 0.25, 0.5876]], "relaxed_in": "r²SCAN", "starting_structure": "a calculated one from the Materials Project"}, "ground_state": {"method": "r²SCAN", "program": "our DFT code", "energy_above_hull_meV_per_atom": 16, "magnetic_order_without_4f_moments": "none"}, "notes_on_the_results": {"notes": ["In 10²¹ V/m², Vzz comes out as +1.73 (asymmetry 0.75) at Sm. That isn't given as a value, since the 4f electrons are frozen as a round shell, which leaves out their own gradient.", "By Löwdin's projections in our DFT code, Pt's d orbitals hold 8.95 electrons, and dxy + dx²−y² − (dxz + dyz)/2 − dz² is −0.04, with z along the axis of Vzz. These counts move charge from anions to cations, so they compare only between sites with like neighbours, and to about 0.03 electron. A positive imbalance makes Vzz more positive, but uneven p orbitals, which aren't counted, often outweigh it.", "The gradient at Pt is what is left of large parts that cancel.", "At Ge, a coarser mesh of k-points may change the gradient by up to a quarter, or by 0.04 × 10²¹ V/m² where it is small.", "The remaining notes are on the crystal's structure and ground state.", "The crystal lies 16 meV per atom above another structure of this formula, one from the Materials Project in space group Pmmn."]}, "run_times": {"this_property": ["Our DFT code, r²SCAN single point with electric field gradients (12 atoms, 792 k-points): 2.3 min on 4 vCPUs (Intel Xeon).", "Our DFT code, r²SCAN single point with electric field gradients on a coarser k-mesh as a check (12 atoms, 400 k-points): 41 s on 4 vCPUs (Intel Xeon).", "Our DFT code, r²SCAN single point (12 atoms, 400 k-points): 23 s on 16 vCPUs (AMD EPYC).", "Together these used 18 vCPU-minutes."]}}